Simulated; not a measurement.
{"formula": "Hf3Mn2Fe7", "space_group": "R-3m", "property": "altermagnetism and spin splitting", "method": {"name": "r²SCAN", "program": "dft", "known_error": "Its classing of a given order agreed with a second analysis for all 137 antiferromagnets in our tests, so it is as sure as the calculated order and structure."}, "notes": ["The values leave out spin–orbit coupling.", "The remaining notes are on the crystal's structure and ground state.", "r²SCAN puts the magnetic metals Cr, Fe and Co too low in energy beside many of their compounds, so one that has been made can seem unstable, most of all where that element is among its competing phases.", "r²SCAN can give a metal moments that are too large, or that the real one lacks, and can choose the wrong order."], "values": {"is_altermagnet": false, "largest_spin_moment_within_a_sphere_μB": 3.09}, "structure": {"cell": {"a": 4.93, "c": 24.204}, "sites": [["Hf", "3a", 0, 0, 0], ["Hf", "6c", 0, 0, 0.1417], ["Mn", "6c", 0, 0, 0.334], ["Fe", "3b", 0, 0, 0.5], ["Fe", "18h", 0.1636, 0.8364, 0.2481]], "relaxed_in": "r²SCAN", "starting_structure": "a calculated one from the Alexandria database"}, "ground_state": {"method": "r²SCAN", "program": "dft", "energy_above_hull_meV_per_atom": 91, "magnetic_order": "antiferromagnetic"}, "notes_on_the_results": {"notes": ["In the calculated order, spins are parallel out to 2.45 Å, and opposed in half of the Fe2–Mn pairs at 2.51 Å and in none of the Fe2–Fe2 pairs at 2.51 Å. An element's sites are numbered as they come in the structure. The real crystal's pattern can be another.", "It isn't an altermagnet, since a translation takes one spin's atoms to the other's, which makes the two spins' bands the same at every k-point. None of the orders that were searched is one."]}}